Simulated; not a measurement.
{"material": "amorphous Y₀.₆Al₀.₄O₁.₅ on GaN", "family": "amorphous insulators on GaN and silicon carbide", "design": {"channel": "GaN", "host": "Y", "guest": "Al", "share": 0.4, "nitrogen": 0}, "what": "one periodic stack of amorphous Y₀.₆Al₀.₄O₁.₅ and GaN(0001), with two interfaces", "formula": "Al18Ga120Y26H18N120O75", "method": "Quenched from the melt with the learned potential PET-MAD, and partly relaxed in r²SCAN with the channel's inner planes held. The barriers use this stack's line-up, HSE06 edges for the channel, and dielectric-dependent PBE0 edges for the vibrating glass. The channel is two mirrored halves, whose backs are capped with hydrogen and face each other across a gap.", "check_against_measurements": {"summary": "Barriers for holes were compared with 18 photoemission values from three groups, mostly of simple oxides on GaN. A change of insulator within one group's values was 0.63 eV off, against 1.03 eV for predicting no change, but among the metal oxides alone it was hardly better than predicting no change. Barriers for electrons failed the same check (1.6 eV off, no better than no change), and oxynitrides, the interface's own dipole and the other properties are unchecked.", "properties": {"barrier for holes": {"bar": "missed, with an error in a change of 0.63 eV, where 0.5 was allowed and predicting no change gives 1.03", "least_change_taken_as_resolved": "0.65 eV"}}, "failed": {"barrier for electrons": "an error in a change of 1.63 eV, against a bar of 0.50 and 1.60 for predicting no change"}}, "known_limit": "Against 12 measured cases on GaN and SiC, ten of this method's conduction edges were within about 0.8 eV, as often high as low. MgO's was about 3 eV too low, and that of an oxide of Al and Ti 1.5 eV too high. So a change in the barrier for electrons between insulators was no better than predicting none.", "caveats": ["By our own rule, a cell is partly crystallised if its cations' strongest Bragg peak is over half a perfect crystal's. Glassy ones have 0.15 to 0.4 of it, and some lie between.", "The hybrid's gaps of these glasses can miss those of real films by about 2 eV either way. Silica's is 9.9 eV against a measured 8.9 (Afanas'ev and Stesmans, 2000), and MgO's barriers on GaN are 2.3 eV for holes and 0.1 for electrons, against a measured 1.2 and 2.8 (Supardan and colleagues, 2019)."], "quench_ps": 13.8, "partly_crystallised": false, "strongest_bragg_peak_of_the_cations": 0.313, "barriers_ev": {"electrons": 2.177, "holes": 0.874}, "r2scan_gap_at_one_k_point_ev": 2.323, "largest_force_left_ev_angstrom": 0.141, "structure_from_learned_potential": {"lattice_angstrom": [[9.567, 5.524, 0.0], [-9.567, 5.524, 0.0], [0.0, 0.0, 45.49]], "sites_fractional": [["Ga", 0.9926, 0.4996, 0.6153], ["Ga", 0.1623, 0.8297, 0.6148], ["Ga", 0.9939, 0.9922, 0.6183], ["Ga", 0.153, 0.3287, 0.6169], ["Ga", 0.3274, 0.6608, 0.6177], ["Ga", 0.3312, 0.1652, 0.6168], ["Ga", 0.4905, 0.4906, 0.6185], ["Ga", 0.6551, 0.829, 0.619], ["Ga", 0.5039, 0.0034, 0.6162], ["Ga", 0.659, 0.329, 0.614], ["Ga", 0.8239, 0.6597, 0.6143], ["Ga", 0.8293, 0.1705, 0.6171], ["N", 0.1632, 0.6632, 0.6027], ["N", 0.3315, 0.9972, 0.6028], ["N", 0.159, 0.1614, 0.6044], ["N", 0.326, 0.493, 0.6034], ["N", 0.4936, 0.8303, 0.6031], ["N", 0.494, 0.3314, 0.6014], ["N", 0.6569, 0.6633, 0.6043], ["N", 0.8269, 0.9974, 0.6055], ["N", 0.6657, 0.1666, 0.601], ["N", 0.8261, 0.4971, 0.6009], ["N", 0.9928, 0.8282, 0.6021], ["N", 0.9921, 0.3328, 0.6014], ["Ga", 0.1668, 0.666, 0.5596], ["Ga", 0.3338, 0.0001, 0.5597], ["Ga", 0.1657, 0.166, 0.5605], ["Ga", 0.3327, 0.4991, 0.5603], ["Ga", 0.4992, 0.8328, 0.5601], ["Ga", 0.4991, 0.3335, 0.5592], ["Ga", 0.6644, 0.6662, 0.5602], ["Ga", 0.8324, 0.9996, 0.5609], ["Ga", 0.6669, 0.1666, 0.5589], ["Ga", 0.8328, 0.4995, 0.5587], ["Ga", 0.9992, 0.8332, 0.5593], ["Ga", 0.999, 0.3331, 0.5592], ["N", 0.0, 0.5, 0.5456], ["N", 0.1667, 0.8333, 0.5456], ["N", 0.0, 0.0, 0.5456], ["N", 0.1667, 0.3333, 0.5456], ["N", 0.3333, 0.6667, 0.5456], ["N", 0.3333, 0.1667, 0.5456], ["N", 0.5, 0.5, 0.5456], ["N", 0.6667, 0.8333, 0.5456], ["N", 0.5, 0.0, 0.5456], ["N", 0.6667, 0.3333, 0.5456], ["N", 0.8333, 0.6667, 0.5456], ["N", 0.8333, 0.1667, 0.5456], ["Ga", 0.0, 0.5, 0.5026], ["Ga", 0.1667, 0.8333, 0.5026], ["Ga", 0.0, 0.0, 0.5026], ["Ga", 0.1667, 0.3333, 0.5026], ["Ga", 0.3333, 0.6667, 0.5026], ["Ga", 0.3333, 0.1667, 0.5026], ["Ga", 0.5, 0.5, 0.5026], ["Ga", 0.6667, 0.8333, 0.5026], ["Ga", 0.5, 0.0, 0.5026], ["Ga", 0.6667, 0.3333, 0.5026], ["Ga", 0.8333, 0.6667, 0.5026], ["Ga", 0.8333, 0.1667, 0.5026], ["N", 0.1667, 0.6667, 0.4885], ["N", 0.3333, 1.0, 0.4885], ["N", 0.1667, 0.1667, 0.4885], ["N", 0.3333, 0.5, 0.4885], ["N", 0.5, 0.8333, 0.4885], ["N", 0.5, 0.3333, 0.4885], ["N", 0.6667, 0.6667, 0.4885], ["N", 0.8333, 1.0, 0.4885], ["N", 0.6667, 0.1667, 0.4885], ["N", 0.8333, 0.5, 0.4885], ["N", 0.0, 0.8333, 0.4885], ["N", 1.0, 0.3333, 0.4885], ["Ga", 0.1667, 0.6667, 0.4455], ["Ga", 0.3333, 1.0, 0.4455], ["Ga", 0.1667, 0.1667, 0.4455], ["Ga", 0.3333, 0.5, 0.4455], ["Ga", 0.5, 0.8333, 0.4455], ["Ga", 0.5, 0.3333, 0.4455], ["Ga", 0.6667, 0.6667, 0.4455], ["Ga", 0.8333, 1.0, 0.4455], ["Ga", 0.6667, 0.1667, 0.4455], ["Ga", 0.8333, 0.5, 0.4455], ["Ga", 0.0, 0.8333, 0.4455], ["Ga", 1.0, 0.3333, 0.4455], ["N", 0.0, 0.5, 0.4314], ["N", 0.1667, 0.8333, 0.4314], ["N", 0.0, 0.0, 0.4314], ["N", 0.1667, 0.3333, 0.4314], ["N", 0.3333, 0.6667, 0.4314], ["N", 0.3333, 0.1667, 0.4314], ["N", 0.5, 0.5, 0.4314], ["N", 0.6667, 0.8333, 0.4314], ["N", 0.5, 0.0, 0.4314], ["N", 0.6667, 0.3333, 0.4314], ["N", 0.8333, 0.6667, 0.4314], ["N", 0.8333, 0.1667, 0.4314], ["Ga", 0.0, 0.5, 0.3884], ["Ga", 0.1667, 0.8333, 0.3884], ["Ga", 0.0, 0.0, 0.3884], ["Ga", 0.1667, 0.3333, 0.3884], ["Ga", 0.3333, 0.6667, 0.3884], ["Ga", 0.3333, 0.1667, 0.3884], ["Ga", 0.5, 0.5, 0.3884], ["Ga", 0.6667, 0.8333, 0.3884], ["Ga", 0.5, 0.0, 0.3884], ["Ga", 0.6667, 0.3333, 0.3884], ["Ga", 0.8333, 0.6667, 0.3884], ["Ga", 0.8333, 0.1667, 0.3884], ["N", 0.1667, 0.6667, 0.3743], ["N", 0.3333, 1.0, 0.3743], ["N", 0.1667, 0.1667, 0.3743], ["N", 0.3333, 0.5, 0.3743], ["N", 0.5, 0.8333, 0.3743], ["N", 0.5, 0.3333, 0.3743], ["N", 0.6667, 0.6667, 0.3743], ["N", 0.8333, 1.0, 0.3743], ["N", 0.6667, 0.1667, 0.3743], ["N", 0.8333, 0.5, 0.3743], ["N", 0.0, 0.8333, 0.3743], ["N", 1.0, 0.3333, 0.3743], ["H", 0.3333, 1.0, 0.3519], ["H", 0.1667, 0.1667, 0.3519], ["H", 0.3333, 0.5, 0.3519], ["H", 0.5, 0.8333, 0.3519], ["H", 0.6667, 0.6667, 0.3519], ["H", 0.6667, 0.1667, 0.3519], ["H", 0.8333, 0.5, 0.3519], ["H", 0.0, 0.8333, 0.3519], ["H", 1.0, 0.3333, 0.3519], ["Ga", 0.0069, 0.5071, 0.003], ["Ga", 0.1704, 0.8418, 0.9983], ["Ga", 0.0034, 0.0075, 0.9991], ["Ga", 0.1722, 0.3399, 0.9995], ["Ga", 0.339, 0.6761, 0.0023], ["Ga", 0.3385, 0.172, 0.998], ["Ga", 0.5017, 0.5054, 0.9995], ["Ga", 0.674, 0.8432, 0.0015], ["Ga", 0.5032, 0.0076, 0.0001], ["Ga", 0.6721, 0.341, 0.999], ["Ga", 0.8372, 0.6744, 0.0023], ["Ga", 0.8376, 0.1742, 0.9978], ["N", 0.1712, 0.6767, 0.015], ["N", 0.3347, 0.0044, 0.0137], ["N", 0.1718, 0.1726, 0.013], ["N", 0.3392, 0.5074, 0.0146], ["N", 0.506, 0.8419, 0.0147], ["N", 0.5046, 0.3393, 0.0131], ["N", 0.6687, 0.672, 0.014], ["N", 0.84, 0.0108, 0.0144], ["N", 0.6724, 0.1754, 0.013], ["N", 0.8371, 0.5051, 0.0144], ["N", 0.0037, 0.8413, 0.0139], ["N", 0.0028, 0.3374, 0.0139], ["Ga", 0.1675, 0.6688, 0.0576], ["Ga", 0.3332, 0.0004, 0.0566], ["Ga", 0.1676, 0.1673, 0.0563], ["Ga", 0.3342, 0.5004, 0.0572], ["Ga", 0.501, 0.8348, 0.0574], ["Ga", 0.5003, 0.3336, 0.0564], ["Ga", 0.6662, 0.6669, 0.0572], ["Ga", 0.835, 0.0021, 0.057], ["Ga", 0.6681, 0.168, 0.0565], ["Ga", 0.8331, 0.4998, 0.0575], ["Ga", 0.0014, 0.8351, 0.057], ["Ga", 0.0, 0.3327, 0.057], ["N", 0.0, 0.5, 0.0712], ["N", 0.1667, 0.8333, 0.0712], ["N", 0.0, 0.0, 0.0712], ["N", 0.1667, 0.3333, 0.0712], ["N", 0.3333, 0.6667, 0.0712], ["N", 0.3333, 0.1667, 0.0712], ["N", 0.5, 0.5, 0.0712], ["N", 0.6667, 0.8333, 0.0712], ["N", 0.5, 0.0, 0.0712], ["N", 0.6667, 0.3333, 0.0712], ["N", 0.8333, 0.6667, 0.0712], ["N", 0.8333, 0.1667, 0.0712], ["Ga", 0.0, 0.5, 0.1142], ["Ga", 0.1667, 0.8333, 0.1142], ["Ga", 0.0, 0.0, 0.1142], ["Ga", 0.1667, 0.3333, 0.1142], ["Ga", 0.3333, 0.6667, 0.1142], ["Ga", 0.3333, 0.1667, 0.1142], ["Ga", 0.5, 0.5, 0.1142], ["Ga", 0.6667, 0.8333, 0.1142], ["Ga", 0.5, 0.0, 0.1142], ["Ga", 0.6667, 0.3333, 0.1142], ["Ga", 0.8333, 0.6667, 0.1142], ["Ga", 0.8333, 0.1667, 0.1142], ["N", 0.1667, 0.6667, 0.1283], ["N", 0.3333, 1.0, 0.1283], ["N", 0.1667, 0.1667, 0.1283], ["N", 0.3333, 0.5, 0.1283], ["N", 0.5, 0.8333, 0.1283], ["N", 0.5, 0.3333, 0.1283], ["N", 0.6667, 0.6667, 0.1283], ["N", 0.8333, 1.0, 0.1283], ["N", 0.6667, 0.1667, 0.1283], ["N", 0.8333, 0.5, 0.1283], ["N", 0.0, 0.8333, 0.1283], ["N", 1.0, 0.3333, 0.1283], ["Ga", 0.1667, 0.6667, 0.1713], ["Ga", 0.3333, 1.0, 0.1713], ["Ga", 0.1667, 0.1667, 0.1713], ["Ga", 0.3333, 0.5, 0.1713], ["Ga", 0.5, 0.8333, 0.1713], ["Ga", 0.5, 0.3333, 0.1713], ["Ga", 0.6667, 0.6667, 0.1713], ["Ga", 0.8333, 1.0, 0.1713], ["Ga", 0.6667, 0.1667, 0.1713], ["Ga", 0.8333, 0.5, 0.1713], ["Ga", 0.0, 0.8333, 0.1713], ["Ga", 1.0, 0.3333, 0.1713], ["N", 0.0, 0.5, 0.1854], ["N", 0.1667, 0.8333, 0.1854], ["N", 0.0, 0.0, 0.1854], ["N", 0.1667, 0.3333, 0.1854], ["N", 0.3333, 0.6667, 0.1854], ["N", 0.3333, 0.1667, 0.1854], ["N", 0.5, 0.5, 0.1854], ["N", 0.6667, 0.8333, 0.1854], ["N", 0.5, 0.0, 0.1854], ["N", 0.6667, 0.3333, 0.1854], ["N", 0.8333, 0.6667, 0.1854], ["N", 0.8333, 0.1667, 0.1854], ["Ga", 0.0, 0.5, 0.2284], ["Ga", 0.1667, 0.8333, 0.2284], ["Ga", 0.0, 0.0, 0.2284], ["Ga", 0.1667, 0.3333, 0.2284], ["Ga", 0.3333, 0.6667, 0.2284], ["Ga", 0.3333, 0.1667, 0.2284], ["Ga", 0.5, 0.5, 0.2284], ["Ga", 0.6667, 0.8333, 0.2284], ["Ga", 0.5, 0.0, 0.2284], ["Ga", 0.6667, 0.3333, 0.2284], ["Ga", 0.8333, 0.6667, 0.2284], ["Ga", 0.8333, 0.1667, 0.2284], ["N", 0.1667, 0.6667, 0.2424], ["N", 0.3333, 1.0, 0.2424], ["N", 0.1667, 0.1667, 0.2424], ["N", 0.3333, 0.5, 0.2424], ["N", 0.5, 0.8333, 0.2424], ["N", 0.5, 0.3333, 0.2424], ["N", 0.6667, 0.6667, 0.2424], ["N", 0.8333, 1.0, 0.2424], ["N", 0.6667, 0.1667, 0.2424], ["N", 0.8333, 0.5, 0.2424], ["N", 0.0, 0.8333, 0.2424], ["N", 1.0, 0.3333, 0.2424], ["H", 0.3333, 1.0, 0.2649], ["H", 0.1667, 0.1667, 0.2649], ["H", 0.3333, 0.5, 0.2649], ["H", 0.5, 0.8333, 0.2649], ["H", 0.6667, 0.6667, 0.2649], ["H", 0.6667, 0.1667, 0.2649], ["H", 0.8333, 0.5, 0.2649], ["H", 0.0, 0.8333, 0.2649], ["H", 1.0, 0.3333, 0.2649], ["O", 0.4602, 0.7972, 0.8321], ["Al", 0.4413, 0.6267, 0.7483], ["Y", 0.9413, 0.96, 0.8689], ["O", 0.0965, 0.421, 0.7071], ["O", 0.2633, 0.1706, 0.7721], ["O", 0.0924, 0.5153, 0.8032], ["O", 0.3045, 0.4538, 0.756], ["O", 0.8963, 0.4583, 0.8453], ["O", 0.1016, 0.1499, 0.8961], ["O", 0.6556, 0.1874, 0.8382], ["O", 0.0223, 0.891, 0.7599], ["Y", 0.5988, 0.569, 0.8073], ["O", 0.725, 0.9968, 0.7682], ["Y", 0.9246, 0.5644, 0.7993], ["O", 0.4599, 0.6385, 0.708], ["O", 0.8654, 0.3018, 0.7567], ["O", 0.1406, 0.4836, 0.9118], ["O", 0.5598, 0.1629, 0.7646], ["O", 0.099, 0.0837, 0.8368], ["Y", 0.9007, 0.3702, 0.924], ["Al", 0.9861, 0.7976, 0.6701], ["O", 0.6967, 0.4488, 0.7852], ["O", 0.1369, 0.8342, 0.9573], ["O", 0.1473, 0.834, 0.6554], ["Al", 0.7248, 0.3464, 0.8584], ["Y", 0.0031, 0.3078, 0.83], ["O", 0.9628, 0.4935, 0.6554], ["Y", 0.0133, 0.6781, 0.8699], ["O", 0.4632, 0.6639, 0.9107], ["Y", 0.6958, 0.3398, 0.7391], ["O", 0.3339, 0.6836, 0.9614], ["O", 0.8291, 0.0585, 0.8434], ["O", 0.5435, 0.6105, 0.853], ["Y", 0.3425, 0.9823, 0.6798], ["O", 0.6326, 0.4321, 0.8495], ["O", 0.66, 0.4586, 0.7007], ["Al", 0.8004, 0.473, 0.6738], ["Y", 0.3353, 0.9577, 0.8713], ["O", 0.6865, 0.3659, 0.9565], ["O", 0.7597, 0.8322, 0.7126], ["O", 0.3945, 0.369, 0.8116], ["O", 0.8346, 0.7214, 0.8672], ["O", 0.0906, 0.2819, 0.7892], ["O", 0.7541, 0.7986, 0.806], ["Al", 0.0673, 0.7865, 0.7367], ["O", 0.1865, 0.379, 0.9607], ["O", 0.2329, 0.727, 0.8629], ["O", 0.3168, 0.9309, 0.7872], ["O", 0.3243, 0.3913, 0.9006], ["Y", 0.8034, 0.8496, 0.7587], ["O", 0.9918, 0.0149, 0.9581], ["Al", 0.821, 0.1348, 0.7433], ["O", 0.6234, 0.5223, 0.9088], ["Y", 0.3589, 0.6164, 0.868], ["Y", 0.5169, 0.8489, 0.9356], ["O", 0.8273, 0.6437, 0.6563], ["O", 0.5979, 0.6438, 0.7607], ["O", 0.5405, 0.027, 0.6561], ["Y", 0.2679, 0.738, 0.8076], ["O", 0.3478, 0.1657, 0.958], ["O", 0.1151, 0.894, 0.8891], ["Y", 0.6563, 0.6442, 0.6902], ["Y", 0.4363, 0.9511, 0.7476], ["Y", 0.154, 0.9782, 0.803], ["O", 0.4203, 0.863, 0.7031], ["Y", 0.664, 0.9272, 0.8136], ["O", 0.7892, 0.9732, 0.9074], ["O", 0.3625, 0.1394, 0.8974], ["O", 0.4842, 0.4648, 0.6594], ["O", 0.8311, 0.1905, 0.6587], ["O", 0.8412, 0.657, 0.961], ["O", 0.2298, 0.9387, 0.7235], ["O", 0.5275, 0.1831, 0.7011], ["O", 0.8461, 0.1747, 0.9561], ["O", 0.8223, 0.353, 0.697], ["Al", 0.4607, 0.5113, 0.9218], ["O", 0.9431, 0.2687, 0.8875], ["Al", 0.4849, 0.3065, 0.6809], ["Y", 0.1692, 0.1083, 0.7311], ["O", 0.1881, 0.3885, 0.8562], ["Al", 0.6651, 0.5823, 0.8715], ["Al", 0.131, 0.3283, 0.8946], ["O", 0.9585, 0.7378, 0.7057], ["Y", 0.2934, 0.2422, 0.8598], ["O", 0.3871, 0.7361, 0.7648], ["Al", 0.9783, 0.3637, 0.6767], ["Al", 0.2647, 0.3235, 0.7843], ["Y", 0.5201, 0.1731, 0.9296], ["Al", 0.6893, 0.5215, 0.9443], ["O", 0.9305, 0.5815, 0.9138], ["O", 0.3338, 0.2821, 0.7044], ["O", 0.3609, 0.168, 0.656], ["Y", 0.5176, 0.2266, 0.8056], ["O", 0.1096, 0.3294, 0.656], ["Y", 0.8351, 0.0096, 0.6859], ["O", 0.9692, 0.9452, 0.6592], ["O", 0.5067, 0.0152, 0.9602], ["O", 0.7078, 0.2861, 0.8959], ["Y", 0.0916, 0.4491, 0.7556], ["Al", 0.4688, 0.7687, 0.6813], ["Y", 0.1711, 0.0435, 0.9278], ["O", 0.7133, 0.091, 0.711], ["O", 0.6574, 0.3279, 0.6545], ["Al", 0.1939, 0.5292, 0.9479], ["O", 0.3477, 0.0952, 0.8356], ["O", 0.042, 0.6367, 0.7558], ["Y", 0.7264, 0.0964, 0.8798], ["O", 0.036, 0.5368, 0.9614], ["O", 0.6331, 0.8174, 0.661], ["O", 0.958, 0.1038, 0.7285], ["O", 0.3383, 0.6491, 0.6576], ["O", 0.511, 0.9854, 0.9001], ["Al", 0.843, 0.016, 0.9442], ["Y", 0.2848, 0.439, 0.6868], ["Al", 0.67, 0.1763, 0.6804], ["O", 0.5307, 0.5141, 0.9584], ["O", 0.0632, 0.7591, 0.8207], ["O", 0.6937, 0.8745, 0.9617], ["Al", 0.9997, 0.6724, 0.9463]]}, "structure_after_r2scan": {"lattice_angstrom": [[9.567, 5.524, 0.0], [-9.567, 5.524, 0.0], [0.0, 0.0, 45.49]], "sites_fractional": [["Ga", 0.9948, 0.4956, 0.6158], ["Ga", 0.1646, 0.827, 0.6149], ["Ga", 0.9948, 0.989, 0.6185], ["Ga", 0.1557, 0.3256, 0.6173], ["Ga", 0.3297, 0.6565, 0.6182], ["Ga", 0.3335, 0.162, 0.617], ["Ga", 0.4917, 0.4865, 0.6187], ["Ga", 0.6568, 0.8254, 0.6194], ["Ga", 0.5069, 0.0006, 0.6164], ["Ga", 0.6606, 0.3261, 0.6142], ["Ga", 0.8267, 0.6562, 0.6145], ["Ga", 0.8313, 0.1657, 0.6178], ["N", 0.1653, 0.6599, 0.603], ["N", 0.334, 0.9942, 0.6028], ["N", 0.161, 0.1582, 0.6045], ["N", 0.3281, 0.4897, 0.6034], ["N", 0.4953, 0.8268, 0.6034], ["N", 0.4957, 0.3283, 0.6014], ["N", 0.6591, 0.6599, 0.6046], ["N", 0.828, 0.9936, 0.6053], ["N", 0.6687, 0.1644, 0.6013], ["N", 0.8287, 0.4939, 0.601], ["N", 0.9948, 0.8255, 0.6022], ["N", 0.994, 0.3289, 0.6018], ["Ga", 0.1671, 0.6656, 0.5599], ["Ga", 0.3342, 0.9998, 0.5599], ["Ga", 0.166, 0.1657, 0.5607], ["Ga", 0.3328, 0.4985, 0.5604], ["Ga", 0.4993, 0.8323, 0.5604], ["Ga", 0.4993, 0.3333, 0.5593], ["Ga", 0.6647, 0.6658, 0.5605], ["Ga", 0.8323, 0.9992, 0.561], ["Ga", 0.6674, 0.1664, 0.5591], ["Ga", 0.8331, 0.4992, 0.5589], ["Ga", 0.9995, 0.833, 0.5594], ["Ga", 0.9991, 0.3326, 0.5596], ["N", 0.0, 0.5, 0.5456], ["N", 0.1667, 0.8333, 0.5456], ["N", 0.0, 0.0, 0.5456], ["N", 0.1667, 0.3333, 0.5456], ["N", 0.3333, 0.6667, 0.5456], ["N", 0.3333, 0.1667, 0.5456], ["N", 0.5, 0.5, 0.5456], ["N", 0.6667, 0.8333, 0.5456], ["N", 0.5, 0.0, 0.5456], ["N", 0.6667, 0.3333, 0.5456], ["N", 0.8333, 0.6667, 0.5456], ["N", 0.8333, 0.1667, 0.5456], ["Ga", 0.0, 0.5, 0.5026], ["Ga", 0.1667, 0.8333, 0.5026], ["Ga", 0.0, 0.0, 0.5026], ["Ga", 0.1667, 0.3333, 0.5026], ["Ga", 0.3333, 0.6667, 0.5026], ["Ga", 0.3333, 0.1667, 0.5026], ["Ga", 0.5, 0.5, 0.5026], ["Ga", 0.6667, 0.8333, 0.5026], ["Ga", 0.5, 0.0, 0.5026], ["Ga", 0.6667, 0.3333, 0.5026], ["Ga", 0.8333, 0.6667, 0.5026], ["Ga", 0.8333, 0.1667, 0.5026], ["N", 0.1667, 0.6667, 0.4885], ["N", 0.3333, 1.0, 0.4885], ["N", 0.1667, 0.1667, 0.4885], ["N", 0.3333, 0.5, 0.4885], ["N", 0.5, 0.8333, 0.4885], ["N", 0.5, 0.3333, 0.4885], ["N", 0.6667, 0.6667, 0.4885], ["N", 0.8333, 1.0, 0.4885], ["N", 0.6667, 0.1667, 0.4885], ["N", 0.8333, 0.5, 0.4885], ["N", 0.0, 0.8333, 0.4885], ["N", 1.0, 0.3333, 0.4885], ["Ga", 0.1667, 0.6667, 0.4455], ["Ga", 0.3333, 1.0, 0.4455], ["Ga", 0.1667, 0.1667, 0.4455], ["Ga", 0.3333, 0.5, 0.4455], ["Ga", 0.5, 0.8333, 0.4455], ["Ga", 0.5, 0.3333, 0.4455], ["Ga", 0.6667, 0.6667, 0.4455], ["Ga", 0.8333, 1.0, 0.4455], ["Ga", 0.6667, 0.1667, 0.4455], ["Ga", 0.8333, 0.5, 0.4455], ["Ga", 0.0, 0.8333, 0.4455], ["Ga", 1.0, 0.3333, 0.4455], ["N", 0.0, 0.5, 0.4314], ["N", 0.1667, 0.8333, 0.4314], ["N", 0.0, 0.0, 0.4314], ["N", 0.1667, 0.3333, 0.4314], ["N", 0.3333, 0.6667, 0.4314], ["N", 0.3333, 0.1667, 0.4314], ["N", 0.5, 0.5, 0.4314], ["N", 0.6667, 0.8333, 0.4314], ["N", 0.5, 0.0, 0.4314], ["N", 0.6667, 0.3333, 0.4314], ["N", 0.8333, 0.6667, 0.4314], ["N", 0.8333, 0.1667, 0.4314], ["Ga", 0.0, 0.5, 0.3884], ["Ga", 0.1667, 0.8333, 0.3884], ["Ga", 0.0, 0.0, 0.3884], ["Ga", 0.1667, 0.3333, 0.3884], ["Ga", 0.3333, 0.6667, 0.3884], ["Ga", 0.3333, 0.1667, 0.3884], ["Ga", 0.5, 0.5, 0.3884], ["Ga", 0.6667, 0.8333, 0.3884], ["Ga", 0.5, 0.0, 0.3884], ["Ga", 0.6667, 0.3333, 0.3884], ["Ga", 0.8333, 0.6667, 0.3884], ["Ga", 0.8333, 0.1667, 0.3884], ["N", 0.1667, 0.6667, 0.3743], ["N", 0.3333, 1.0, 0.3743], ["N", 0.1667, 0.1667, 0.3743], ["N", 0.3333, 0.5, 0.3743], ["N", 0.5, 0.8333, 0.3743], ["N", 0.5, 0.3333, 0.3743], ["N", 0.6667, 0.6667, 0.3743], ["N", 0.8333, 1.0, 0.3743], ["N", 0.6667, 0.1667, 0.3743], ["N", 0.8333, 0.5, 0.3743], ["N", 0.0, 0.8333, 0.3743], ["N", 1.0, 0.3333, 0.3743], ["H", 0.3333, 1.0, 0.3519], ["H", 0.1667, 0.1667, 0.3519], ["H", 0.3333, 0.5, 0.3519], ["H", 0.5, 0.8333, 0.3519], ["H", 0.6667, 0.6667, 0.3519], ["H", 0.6667, 0.1667, 0.3519], ["H", 0.8333, 0.5, 0.3519], ["H", 0.0, 0.8333, 0.3519], ["H", 1.0, 0.3333, 0.3519], ["Ga", 0.0065, 0.5064, 0.0027], ["Ga", 0.1697, 0.8405, 0.9985], ["Ga", 0.0029, 0.0071, 0.9994], ["Ga", 0.1731, 0.3395, 0.9998], ["Ga", 0.3387, 0.6749, 0.0014], ["Ga", 0.3389, 0.1713, 0.9983], ["Ga", 0.502, 0.5052, 0.9985], ["Ga", 0.6734, 0.8426, 0.0017], ["Ga", 0.5031, 0.0069, 0.9998], ["Ga", 0.672, 0.3415, 0.9984], ["Ga", 0.8369, 0.6741, 0.0019], ["Ga", 0.838, 0.1751, 0.9984], ["N", 0.1716, 0.6757, 0.0147], ["N", 0.3347, 0.0034, 0.0138], ["N", 0.1721, 0.1719, 0.0132], ["N", 0.3407, 0.5079, 0.0144], ["N", 0.5049, 0.8407, 0.0145], ["N", 0.5051, 0.34, 0.0129], ["N", 0.6686, 0.6713, 0.0138], ["N", 0.8397, 0.0108, 0.0147], ["N", 0.6719, 0.1758, 0.013], ["N", 0.8373, 0.505, 0.0142], ["N", 0.0032, 0.8407, 0.014], ["N", 0.0037, 0.338, 0.0142], ["Ga", 0.1678, 0.6688, 0.0573], ["Ga", 0.3331, 0.0002, 0.0565], ["Ga", 0.1677, 0.1673, 0.0564], ["Ga", 0.3347, 0.5008, 0.057], ["Ga", 0.5005, 0.8345, 0.0572], ["Ga", 0.5005, 0.334, 0.0562], ["Ga", 0.6661, 0.6667, 0.057], ["Ga", 0.8349, 0.0021, 0.0571], ["Ga", 0.6678, 0.1682, 0.0563], ["Ga", 0.8331, 0.4998, 0.0572], ["Ga", 0.0011, 0.835, 0.0569], ["Ga", 0.0002, 0.3329, 0.057], ["N", 0.0, 0.5, 0.0712], ["N", 0.1667, 0.8333, 0.0712], ["N", 0.0, 0.0, 0.0712], ["N", 0.1667, 0.3333, 0.0712], ["N", 0.3333, 0.6667, 0.0712], ["N", 0.3333, 0.1667, 0.0712], ["N", 0.5, 0.5, 0.0712], ["N", 0.6667, 0.8333, 0.0712], ["N", 0.5, 0.0, 0.0712], ["N", 0.6667, 0.3333, 0.0712], ["N", 0.8333, 0.6667, 0.0712], ["N", 0.8333, 0.1667, 0.0712], ["Ga", 0.0, 0.5, 0.1142], ["Ga", 0.1667, 0.8333, 0.1142], ["Ga", 0.0, 0.0, 0.1142], ["Ga", 0.1667, 0.3333, 0.1142], ["Ga", 0.3333, 0.6667, 0.1142], ["Ga", 0.3333, 0.1667, 0.1142], ["Ga", 0.5, 0.5, 0.1142], ["Ga", 0.6667, 0.8333, 0.1142], ["Ga", 0.5, 0.0, 0.1142], ["Ga", 0.6667, 0.3333, 0.1142], ["Ga", 0.8333, 0.6667, 0.1142], ["Ga", 0.8333, 0.1667, 0.1142], ["N", 0.1667, 0.6667, 0.1283], ["N", 0.3333, 1.0, 0.1283], ["N", 0.1667, 0.1667, 0.1283], ["N", 0.3333, 0.5, 0.1283], ["N", 0.5, 0.8333, 0.1283], ["N", 0.5, 0.3333, 0.1283], ["N", 0.6667, 0.6667, 0.1283], ["N", 0.8333, 1.0, 0.1283], ["N", 0.6667, 0.1667, 0.1283], ["N", 0.8333, 0.5, 0.1283], ["N", 0.0, 0.8333, 0.1283], ["N", 1.0, 0.3333, 0.1283], ["Ga", 0.1667, 0.6667, 0.1713], ["Ga", 0.3333, 1.0, 0.1713], ["Ga", 0.1667, 0.1667, 0.1713], ["Ga", 0.3333, 0.5, 0.1713], ["Ga", 0.5, 0.8333, 0.1713], ["Ga", 0.5, 0.3333, 0.1713], ["Ga", 0.6667, 0.6667, 0.1713], ["Ga", 0.8333, 1.0, 0.1713], ["Ga", 0.6667, 0.1667, 0.1713], ["Ga", 0.8333, 0.5, 0.1713], ["Ga", 0.0, 0.8333, 0.1713], ["Ga", 1.0, 0.3333, 0.1713], ["N", 0.0, 0.5, 0.1854], ["N", 0.1667, 0.8333, 0.1854], ["N", 0.0, 0.0, 0.1854], ["N", 0.1667, 0.3333, 0.1854], ["N", 0.3333, 0.6667, 0.1854], ["N", 0.3333, 0.1667, 0.1854], ["N", 0.5, 0.5, 0.1854], ["N", 0.6667, 0.8333, 0.1854], ["N", 0.5, 0.0, 0.1854], ["N", 0.6667, 0.3333, 0.1854], ["N", 0.8333, 0.6667, 0.1854], ["N", 0.8333, 0.1667, 0.1854], ["Ga", 0.0, 0.5, 0.2284], ["Ga", 0.1667, 0.8333, 0.2284], ["Ga", 0.0, 0.0, 0.2284], ["Ga", 0.1667, 0.3333, 0.2284], ["Ga", 0.3333, 0.6667, 0.2284], ["Ga", 0.3333, 0.1667, 0.2284], ["Ga", 0.5, 0.5, 0.2284], ["Ga", 0.6667, 0.8333, 0.2284], ["Ga", 0.5, 0.0, 0.2284], ["Ga", 0.6667, 0.3333, 0.2284], ["Ga", 0.8333, 0.6667, 0.2284], ["Ga", 0.8333, 0.1667, 0.2284], ["N", 0.1667, 0.6667, 0.2424], ["N", 0.3333, 1.0, 0.2424], ["N", 0.1667, 0.1667, 0.2424], ["N", 0.3333, 0.5, 0.2424], ["N", 0.5, 0.8333, 0.2424], ["N", 0.5, 0.3333, 0.2424], ["N", 0.6667, 0.6667, 0.2424], ["N", 0.8333, 1.0, 0.2424], ["N", 0.6667, 0.1667, 0.2424], ["N", 0.8333, 0.5, 0.2424], ["N", 0.0, 0.8333, 0.2424], ["N", 1.0, 0.3333, 0.2424], ["H", 0.3333, 1.0, 0.2649], ["H", 0.1667, 0.1667, 0.2649], ["H", 0.3333, 0.5, 0.2649], ["H", 0.5, 0.8333, 0.2649], ["H", 0.6667, 0.6667, 0.2649], ["H", 0.6667, 0.1667, 0.2649], ["H", 0.8333, 0.5, 0.2649], ["H", 0.0, 0.8333, 0.2649], ["H", 1.0, 0.3333, 0.2649], ["O", 0.4532, 0.8003, 0.8315], ["Al", 0.4287, 0.6202, 0.7502], ["Y", 0.9399, 0.9608, 0.8723], ["O", 0.099, 0.4129, 0.708], ["O", 0.2634, 0.1691, 0.7739], ["O", 0.0815, 0.5203, 0.8036], ["O", 0.3057, 0.4422, 0.7564], ["O", 0.8879, 0.4674, 0.8453], ["O", 0.1024, 0.1545, 0.8978], ["O", 0.6664, 0.1932, 0.8378], ["O", 0.0383, 0.8977, 0.7599], ["Y", 0.5858, 0.5231, 0.8049], ["O", 0.7534, 0.98, 0.7739], ["Y", 0.9113, 0.5835, 0.7992], ["O", 0.4632, 0.629, 0.7101], ["O", 0.8719, 0.2889, 0.7568], ["O", 0.1282, 0.469, 0.9124], ["O", 0.5761, 0.1272, 0.7632], ["O", 0.0944, 0.0771, 0.8388], ["Y", 0.8932, 0.3606, 0.9225], ["Al", 0.9897, 0.7941, 0.6701], ["O", 0.6742, 0.4033, 0.7841], ["O", 0.135, 0.8296, 0.9578], ["O", 0.1504, 0.8296, 0.6555], ["Al", 0.7184, 0.3483, 0.8583], ["Y", 0.9963, 0.3266, 0.8292], ["O", 0.9642, 0.4831, 0.6558], ["Y", 0.0113, 0.6755, 0.8706], ["O", 0.467, 0.6662, 0.9084], ["Y", 0.6985, 0.3152, 0.7394], ["O", 0.3331, 0.6775, 0.9603], ["O", 0.7916, 0.9921, 0.8451], ["O", 0.5689, 0.6415, 0.8467], ["Y", 0.3477, 0.9766, 0.6796], ["O", 0.6251, 0.4345, 0.8506], ["O", 0.6676, 0.4527, 0.7015], ["Al", 0.8029, 0.4622, 0.6742], ["Y", 0.3264, 0.9489, 0.8727], ["O", 0.6852, 0.3652, 0.9559], ["O", 0.7484, 0.8118, 0.7144], ["O", 0.3729, 0.3623, 0.8154], ["O", 0.8402, 0.7284, 0.8689], ["O", 0.0865, 0.2864, 0.7904], ["O", 0.8013, 0.7103, 0.7995], ["Al", 0.0706, 0.7863, 0.7367], ["O", 0.1907, 0.3768, 0.9612], ["O", 0.2303, 0.7168, 0.8654], ["O", 0.3271, 0.9414, 0.7884], ["O", 0.3298, 0.3992, 0.8973], ["Y", 0.8131, 0.8316, 0.7587], ["O", 0.9899, 0.0147, 0.9586], ["Al", 0.8257, 0.1167, 0.747], ["O", 0.6263, 0.5316, 0.9072], ["Y", 0.3597, 0.6135, 0.866], ["Y", 0.5198, 0.8478, 0.9344], ["O", 0.8333, 0.6372, 0.6565], ["O", 0.5748, 0.6734, 0.7726], ["O", 0.5462, 0.0226, 0.6561], ["Y", 0.2583, 0.7372, 0.8083], ["O", 0.3491, 0.1629, 0.9586], ["O", 0.1139, 0.8885, 0.8921], ["Y", 0.6596, 0.6337, 0.6883], ["Y", 0.4237, 0.9294, 0.7467], ["Y", 0.152, 0.9782, 0.8047], ["O", 0.4232, 0.8538, 0.7022], ["Y", 0.6491, 0.841, 0.8154], ["O", 0.7832, 0.978, 0.9088], ["O", 0.3594, 0.1362, 0.898], ["O", 0.4864, 0.4578, 0.6596], ["O", 0.8344, 0.1776, 0.6596], ["O", 0.8406, 0.6553, 0.9608], ["O", 0.2362, 0.9325, 0.7235], ["O", 0.5333, 0.1738, 0.7011], ["O", 0.8471, 0.1772, 0.9568], ["O", 0.8238, 0.3394, 0.6967], ["Al", 0.4624, 0.5135, 0.9205], ["O", 0.9348, 0.2613, 0.8829], ["Al", 0.4919, 0.2995, 0.6808], ["Y", 0.1756, 0.1049, 0.7322], ["O", 0.1821, 0.3932, 0.8551], ["Al", 0.6691, 0.5939, 0.8696], ["Al", 0.1249, 0.3267, 0.8922], ["O", 0.9619, 0.7451, 0.7061], ["Y", 0.2928, 0.2383, 0.8594], ["O", 0.3403, 0.7068, 0.7623], ["Al", 0.9828, 0.3543, 0.6774], ["Al", 0.2554, 0.317, 0.7861], ["Y", 0.5191, 0.1693, 0.9292], ["Al", 0.6923, 0.5223, 0.9423], ["O", 0.9226, 0.574, 0.9142], ["O", 0.3426, 0.2746, 0.7048], ["O", 0.3657, 0.1619, 0.6559], ["Y", 0.5133, 0.1736, 0.8035], ["O", 0.1155, 0.3249, 0.6566], ["Y", 0.8341, 0.9954, 0.6883], ["O", 0.9668, 0.9373, 0.6589], ["O", 0.508, 0.0117, 0.96], ["O", 0.7015, 0.282, 0.8952], ["Y", 0.0934, 0.4532, 0.7567], ["Al", 0.4708, 0.7552, 0.6821], ["Y", 0.1716, 0.0456, 0.9288], ["O", 0.7182, 0.0784, 0.7133], ["O", 0.658, 0.3255, 0.6545], ["Al", 0.1888, 0.5213, 0.9479], ["O", 0.3457, 0.0873, 0.8369], ["O", 0.0296, 0.6337, 0.7561], ["Y", 0.7142, 0.0832, 0.876], ["O", 0.0329, 0.5313, 0.9612], ["O", 0.6349, 0.8084, 0.6614], ["O", 0.9605, 0.0868, 0.7293], ["O", 0.3425, 0.638, 0.658], ["O", 0.5077, 0.9828, 0.8998], ["Al", 0.8413, 0.0177, 0.945], ["Y", 0.2874, 0.429, 0.6887], ["Al", 0.6754, 0.1621, 0.6818], ["O", 0.5316, 0.5132, 0.9571], ["O", 0.078, 0.7667, 0.823], ["O", 0.6928, 0.8738, 0.9621], ["Al", 0.9984, 0.6683, 0.9462]]}, "definitions": "The barrier for holes is the channel's valence edge less the insulator's, and that for electrons is the insulator's conduction edge less the channel's. By our own rule, the glass's valence edge passes over one filled level for every 20 anions, which in oxides usually puts it 0.2 to 0.7 eV under the highest, and with nitrogen can put it further. Its conduction edge passes over up to as many empty levels that are spread over fewer than ten atoms.", "run_times": ["r²SCAN and HSE06 on the channel's crystal (4 atoms): 11 s on 16 vCPUs (Intel Xeon).", "melt, quench and vibrations of the glass with PET-MAD, 6 runs (105 atoms): 1,989 to 2,184 s each on 4 vCPUs (AMD EPYC).", "r²SCAN relaxation of the glass in the DFT code, 6 runs (105 atoms): 94 to 702 s each on 16 vCPUs (AMD EPYC, Intel Xeon).", "levels of the glass in the DFT code, once with HSE06 and twice with dielectric-dependent PBE0, 6 runs (105 atoms): 182 to 399 s each on 16 vCPUs (AMD EPYC, Intel Xeon).", "melt and quench of the insulator on the channel with PET-MAD, 10 runs (287 atoms): 1,051 to 1,559 s each on 16 vCPUs (AMD EPYC).", "r²SCAN relaxation of the stack in the DFT code, 10 runs (377 atoms): 304 to 1,069 s each on 16 vCPUs (AMD EPYC, Intel Xeon)."]}